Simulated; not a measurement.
{"formula": "TlAgTcBr6", "space_group": "P312", "property": "altermagnetism and spin splitting", "method": {"name": "r²SCAN+rVV10", "program": "dft", "known_error": "Its classing of a given order agreed with a second analysis for all 137 antiferromagnets in our tests, so it is as sure as the calculated order and structure."}, "notes": ["These values belong to the calculated collinear order, which may well not be the real one, and another order would have others.", "The values leave out spin–orbit coupling.", "The remaining notes are on the crystal's structure and ground state.", "Without a U, the gap in r²SCAN+rVV10 of a compound with moments on an open d shell can be several times too narrow.", "r²SCAN+rVV10 can choose the wrong magnetic order, or give one to a crystal that really has none."], "caution": "The crystal's structure or ground state is in some doubt; see the notes after the results.", "structure": {"cell": {"a": 7.058, "c": 6.655}, "sites": [["Tl", "1a", 0, 0, 0], ["Ag", "1d", "1/3", "2/3", 0.5], ["Tc", "1f", "2/3", "1/3", 0.5], ["Br", "6l", 0.387, 0.0338, 0.7211]], "relaxed_in": "r²SCAN+rVV10", "starting_structure": "a calculated one from the Alexandria database"}, "values": {"is_altermagnet": false, "largest_spin_moment_within_a_sphere_μB": 2.14}, "ground_state": {"method": "r²SCAN+rVV10", "program": "dft", "energy_above_hull_meV_per_atom": 64, "magnetic_order": "antiferromagnetic"}, "notes_on_the_results": {"notes": ["In the calculated order, spins are opposed in all of the Tc–Tc pairs at 6.65 Å and in 2/3 at 7.06 Å. The real crystal's pattern can be another.", "It isn't an altermagnet, since a translation takes one spin's atoms to the other's, which makes the two spins' bands the same at every k-point. None of the orders that were searched is one.", "The remaining notes are on the crystal's structure and ground state.", "In its magnetic order, a distortion strains the crystal by up to 0.9% and shifts atoms by up to 0.03 Å, which is averaged out in the structure that is given."]}}